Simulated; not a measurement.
{"formula": "Ba2EuTaO6", "space_group": "R-3", "property": "electric field gradients and quadrupole couplings", "method": {"name": "r²SCAN", "program": "dft", "known_error": "In our tests on 74 crystals, none a known magnet or with a U, 83 quadrupole couplings lay typically 10% from the measured ones, but small ones can be far off, and in four salts with nearly degenerate d orbitals Fe's Mössbauer splittings were mostly 1.6 to 3 times too large."}, "notes": ["The gradients are for atoms at rest. Vzz is the tensor's principal value of largest size. A coupling is the size of eQVzz/h, for the isotope's tabulated quadrupole moment Q (Stone, IAEA, INDC(NDS)-0833, 2021).", "Spin–orbit coupling is left out, which can move the gradients at and beside Eu and Ta. In our tests it moved some heavy elements' by next to nothing, and Bi's in Bi₂Se₃ by over half.", "The gradients are those of the magnetic state, whose order, uneven filling of the orbitals or slight distortion can give a site a gradient or an asymmetry that the structure's symmetry forbids. Where it makes a site's atoms differ, the largest is given. An NQR line leaves out the hyperfine field of that order, which would split it.", "The remaining notes are on the crystal's structure and ground state.", "r²SCAN puts Eu's filled 4f levels too high, which narrows the gap of a compound of divalent Eu or closes it, and its volume can be 5% too small. It also binds trivalent Eu too weakly, by about 0.6 eV for each Eu atom beyond its usual error, in our test against measurement.", "Beside the open 4f shell of trivalent Ce, Eu or Yb, the gap in r²SCAN usually opens at the 4f levels, and was 4 to 8 times too narrow in our tests on five oxides.", "r²SCAN can choose the wrong magnetic order, or give one to a crystal that really has none."], "caution": "The crystal's structure or ground state is in some doubt; see the notes after the results.", "structure": {"cell": {"a": 6.053, "c": 14.617}, "sites": [["Ba", "6c", 0, 0, 0.2511], ["Eu", "3a", 0, 0, 0], ["Ta", "3b", 0, 0, 0.5], ["O", "18f", 0.0257, 0.4693, 0.2453]], "relaxed_in": "r²SCAN", "starting_structure": "a calculated one from the Materials Project"}, "values": {"sites": {"Ba": {"Vzz_1e21_V_per_m2": 3.13, "asymmetry": 0.05, "isotope": "137Ba", "quadrupole_coupling_size_MHz": 17.9, "highest_NQR_line_MHz": 8.94}, "Eu": {"Vzz_1e21_V_per_m2": null}, "Ta": {"Vzz_1e21_V_per_m2": 0.47, "asymmetry": 0.08, "isotope": "181Ta", "quadrupole_coupling_size_MHz": 35.7, "highest_NQR_line_MHz": 7.64}, "O": {"Vzz_1e21_V_per_m2": 0.73, "asymmetry": 0.53, "Vzz_axis": "at 78° to its shortest bond (to Ta)", "isotope": "17O", "quadrupole_coupling_size_MHz": 0.452, "highest_NQR_line_MHz": 0.129}}}, "ground_state": {"method": "r²SCAN", "program": "dft", "energy_above_hull_meV_per_atom": 0, "magnetic_order": "ferromagnetic", "kind_of_order_is_decided_in_this_method": false}, "notes_on_the_results": {"notes": ["In 10²¹ V/m², Vzz comes out as +3.6 (asymmetry 0.02) at Eu. That isn't given as a value, since the f shell isn't half full, and this calculation can't be relied on for which of its orbitals are filled.", "By Löwdin's projections, O's p orbital along the axis of Vzz holds 1.65 electrons, and the two across it 1.66 each on average. These counts move charge from anions to cations, so they compare only between sites with like neighbours, and to about 0.03 electron. In our tests an imbalance of under 0.2 electron followed the gradient poorly.", "The remaining notes are on the crystal's structure and ground state.", "The crystal's relaxation began in space group I4/m with 10 atoms in the primitive cell, and didn't keep that symmetry.", "Its Eu has a moment of about 6 μB, which marks it as trivalent, or nearly so. The real trivalent ion has no moment in its ground state, since its orbital moment, which is left out here, cancels its spin. r²SCAN also puts its one empty majority-spin 4f level at or just above the Fermi level, which closes any real gap or makes it far too narrow."]}, "run_times": {"this_property": ["r²SCAN single point with electric field gradients (20 atoms, 126 k-points, spin-polarised): 55 s on 16 vCPUs (AMD EPYC).", "r²SCAN single point (20 atoms, 126 k-points, spin-polarised): 95 s on 16 vCPUs (AMD EPYC).", "Together these used 40 vCPU-minutes."]}}